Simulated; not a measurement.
{"formula": "Pb2WO5", "space_group": "C2/m", "property": "Seebeck coefficient against doping and temperature", "of": {"carriers": "holes"}, "method": {"name": "Boltzmann equation at a constant relaxation time, on HSE06's bands with spin–orbit coupling, as our own script fitted them to its levels and r²SCAN's", "program": "The DFT code and BoltzTraP2 26.3.1", "known_error": "In our only tests with gaps over 1 eV in r²SCAN, on three oxides and TiCoSb, whose gaps reach 2.2 eV, it fell short of all 14 measured coefficients, typically by a third."}, "notes": ["BoltzTraP2 interpolated the bands from 217 k-points that symmetry leaves distinct, and misses further points near the edges by about 1 meV.", "Each mass is that of one parabolic band with as many holes and the same conductivity or Seebeck coefficient.", "While one sign of carrier conducts, the coefficient depends on how the relaxation time changes with energy, and not on its length. The second set of values has scattering in proportion to the density of states, which in doped crystals missed measurements by more, nearly always falling short, and sometimes had the wrong sign.", "The highest power factor is sought among the dopings of 10¹⁷ to 10²¹ per cm³ that give the coefficient the carriers' own sign, and leave the Fermi level within 0.5 eV of the gap.", "Doping only moves the Fermi level in the static crystal's bands, which is crude at 10²¹ per cm³. Phonon drag and polarons are left out, and whether the crystal can be so doped or so heated isn't calculated.", "The remaining notes are on the crystal's structure and ground state.", "In a wide-gap oxide of Ti, V, Nb, Ta, Mo or W, the gap in r²SCAN is typically 0 to 15% below the measured edge of absorption, by our tests.", "With spin–orbit coupling a gap in r²SCAN is usually too narrow, so it needn't be nearer the real one than the gap without."], "caution": "Some of these results are doubtful; see the notes after them.", "values": {"net_doping_per_cm3": [1e+18, 1e+19, 1e+20, 1e+21], "seebeck_coefficient_microvolt_per_K": {"300 K": [633, 435, 237, 57], "600 K": [689, 490, 292, 95], "900 K": [719, 521, 322, 123]}, "seebeck_coefficient_with_scattering_by_density_of_states_microvolt_per_K": {"300 K": [623, 425, 227, 43], "600 K": [672, 474, 275, 70], "900 K": [697, 499, 300, 94]}, "seebeck_coefficient_by_axis_microvolt_per_K": {"best conducting": {"300 K": [636, 437, 239, 60], "600 K": [692, 493, 295, 97], "900 K": [720, 522, 323, 123]}, "second": {"300 K": [630, 431, 233, 52], "600 K": [683, 484, 286, 88], "900 K": [712, 514, 315, 116]}, "third": {"300 K": [660, 462, 267, 101], "600 K": [767, 569, 372, 192], "900 K": [832, 635, 437, 244]}}, "conductivity_over_relaxation_time_1e18_per_ohm_m_s": {"300 K": [0.014, 0.14, 1.4, 12], "600 K": [0.013, 0.13, 1.2, 11], "900 K": [0.01, 0.1, 1.0, 8.5]}, "conductivity_over_relaxation_time_by_axis_1e18_per_ohm_m_s": {"best conducting": {"300 K": [0.023, 0.23, 2.3, 22], "600 K": [0.021, 0.21, 2.1, 19], "900 K": [0.018, 0.18, 1.8, 15]}, "second": {"300 K": [0.018, 0.18, 1.8, 15], "600 K": [0.016, 0.16, 1.6, 13], "900 K": [0.013, 0.13, 1.2, 10]}, "third": {"300 K": [0.00031, 0.0031, 0.032, 0.45], "600 K": [0.00042, 0.0042, 0.043, 0.55], "900 K": [0.00054, 0.0054, 0.055, 0.65]}}, "fermi_level_below_the_valence_band_top_eV": {"300 K": [-0.14, -0.08, -0.01, 0.11], "600 K": [-0.32, -0.2, -0.07, 0.1], "900 K": [-0.51, -0.34, -0.15, 0.06]}, "conductivity_mass_in_electron_masses": {"300 K": [2.0, 2.0, 2.0, 2.3], "600 K": [2.2, 2.2, 2.3, 2.6], "900 K": [2.7, 2.7, 2.8, 3.3]}, "seebeck_mass_in_electron_masses": {"300 K": [3.0, 2.9, 2.8, 1.9], "600 K": [2.3, 2.3, 2.2, 1.7], "900 K": [1.9, 1.9, 1.9, 1.6]}, "highest_power_factor_over_relaxation_time_1e10_W_per_m_K2_s": {"300 K": 8.8, "600 K": 14, "900 K": 16}, "doping_at_that_power_factor_per_cm3": {"300 K": 2e+20, "600 K": 4e+20, "900 K": 5e+20}, "seebeck_coefficient_at_that_power_factor_microvolt_per_K": {"300 K": 172, "600 K": 180, "900 K": 189}, "gap_of_these_bands_eV": 3.88}, "structure": {"cell": {"a": 14.28, "b": 5.835, "c": 7.381, "beta": 113.32}, "sites": [["Pb", "4i", 0.0111, 0, 0.253], ["Pb", "4i", 0.3649, 0, 0.8864], ["W", "4i", 0.3315, 0, 0.3396], ["O", "4g", 0, 0.2471, 0], ["O", "4i", 0.2008, 0, 0.304], ["O", "4i", 0.411, 0, 0.599], ["O", "8j", 0.1446, 0.2568, 0.7801]], "relaxed_in": "r²SCAN", "starting_structure": "a calculated one from the Materials Project"}, "ground_state": {"method": "r²SCAN", "program": "dft", "energy_above_hull_meV_per_atom": 5, "magnetic_order": "none"}, "notes_on_the_results": {"notes": ["The bands are r²SCAN's, corrected by a fit to HSE06's own levels at 37 k-points. Near the edges the fit misses a point that is left out of it by about 2 meV, on average.", "The bands have a gap of 3.88 eV, against a gap of 3.25 eV in r²SCAN with spin–orbit coupling.", "Within 0.3 eV of their top, the valence bands have maxima at the zone-boundary point k = (0.5, 0.5, 0) (one valley) and at the zone-boundary point k = (1, 0, −0.5) (one valley, 0.29 eV lower). Here k is in the reciprocal axes of the conventional cell. Valleys with a barrier of under 15 meV between them count as one.", "The values without an axis are for grains of all orientations side by side. In so low a symmetry the axes are the conductivity's principal ones, which are found anew at each doping and temperature. It can conduct under 5% as well along the third as it does at best, so the coefficient there is of little use."]}, "run_times": {"this_property": ["r²SCAN+SOC single point with band energies, 7 runs (16 atoms, 36 k-points): from 12 s (bands at 7 k-points) to 46 s (bands at 88 k-points) on 16 vCPUs (AMD EPYC), summing to 2.9 min.", "Gaussian-process model of a hybrid's correction to the bands, 3 runs: 1 to 2 s each on 4 vCPUs (Intel Xeon), summing to 5 s.", "HSE06+SOC single point with band energies, 2 runs (16 atoms, 16 k-points, light settings): 1.9 min (bands at 12 k-points) and 3.2 min (bands at 18 k-points) on 16 vCPUs.", "BoltzTraP2, band interpolation and Boltzmann transport (16 atoms, 8 bands, 217 irreducible k-points): 6 s on 4 vCPUs (Intel Xeon).", "BoltzTraP2, band interpolation and search for valleys (16 atoms, 8 bands, 217 irreducible k-points): 3 s on 4 vCPUs (Intel Xeon).", "Together these used 2.1 vCPU-hours."]}}